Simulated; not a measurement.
{"formula": "Er4Pt9Al24", "space_group": "P-1", "property": "plasma frequency and Fermi velocity", "method": {"name": "r²SCAN", "program": "Our DFT code and BoltzTraP2 26.3.1", "known_error": "In our tests on 28 metals, its plasma frequencies missed the measured ones by 13% in the median and were mostly too high, most of all in the magnets Fe and FeSn, at 1.7 and 2.6 times the measured."}, "notes": ["BoltzTraP2 interpolated the bands from 1460 irreducible k-points. The sums over the Fermi surface are at 300 K, without spin–orbit coupling. The plasma frequency is Drude's, unscreened. All electrons are taken to have one mean free path λ, which isn't calculated. Correlations that make electrons heavier are left out.", "The remaining notes are on the crystal's structure and ground state.", "Er is calculated as trivalent, with its 4f electrons held in the core, so their moment and levels are left out. Its PAW file is pslibrary's, regenerated with an added f projector that was set by agreement with VASP.", "The ground state's values with spin–orbit coupling are our DFT code's without it, plus the changes that VASP finds in r²SCAN, since our DFT code can't add it with our PAW files that hold 4f electrons in the core."], "structure": {"cell": {"a": 7.473, "b": 7.475, "c": 13.064, "alpha": 79.07, "beta": 84.54, "gamma": 60.12}, "sites": [["Er", "2i", 0.0013, 0.7324, 0.8078], ["Er", "2i", 0.3319, 0.0624, 0.8077], ["Pt", "1a", 0, 0, 0], ["Pt", "2i", 0.0086, 0.1117, 0.6391], ["Pt", "2i", 0.3248, 0.454, 0.6379], ["Pt", "2i", 0.3282, 0.3283, 0.9999], ["Pt", "2i", 0.3332, 0.2044, 0.3609], ["Al", "2i", 0.0006, 0.352, 0.9447], ["Al", "2i", 0.0006, 0.1859, 0.441], ["Al", "2i", 0.0066, 0.5564, 0.3285], ["Al", "2i", 0.1306, 0.8081, 0.1844], ["Al", "2i", 0.3324, 0.6829, 0.9537], ["Al", "2i", 0.3334, 0.1468, 0.559], ["Al", "2i", 0.3323, 0.5209, 0.4388], ["Al", "2i", 0.3337, 0.9822, 0.0553], ["Al", "2i", 0.3345, 0.8829, 0.3287], ["Al", "2i", 0.336, 0.3979, 0.1831], ["Al", "2i", 0.3402, 0.7695, 0.6699], ["Al", "2i", 0.4582, 0.397, 0.8165]], "relaxed_in": "r²SCAN", "starting_structure": "a calculated one from the Materials Project"}, "values": {"plasma_frequency_eV": 3.3, "rms_fermi_velocity_1e5_m_per_s": 6.26, "resistivity_times_mean_free_path_1e-16_ohm_m2": 29.9, "lowest_plasma_frequency_eV": 2.05, "highest_plasma_frequency_eV": 3.83, "resistivity_times_mean_free_path_along_best_axis_1e-16_ohm_m2": 23.2, "resistivity_times_mean_free_path_along_worst_axis_1e-16_ohm_m2": 67.9}, "ground_state": {"method": "r²SCAN", "program": "our DFT code", "energy_above_hull_meV_per_atom": 0, "magnetic_order_without_4f_moments": "none"}, "notes_on_the_results": {"notes": ["The plasma frequency is 3.83 eV at 20° from a, 3.73 at 10° from [1−10] and 2.05 normal to the ab plane, with a root mean square of 3.30. On their own k-mesh, these sums have 0.18 states per eV and atom at the Fermi level.", "The resistivity times λ is 23.2 × 10⁻¹⁶ Ω m² at 11° from a, 23.6 at 14° from the normal to the ac plane and 67.9 normal to the ab plane, with a harmonic mean of 29.9."]}, "run_times": {"this_property": ["Our DFT code, r²SCAN single point with band energies, 8 runs (37 atoms, 108 k-points): from 55 s (bands at 82 k-points) to 2.2 min (bands at 547 k-points) on 16 vCPUs (AMD EPYC), summing to 13 min.", "BoltzTraP2, band interpolation and Boltzmann transport, 4 runs (37 atoms, 8 bands): from 4 s (82 irreducible k-points) to 12 s (1,460 irreducible k-points) on 4 vCPUs (AMD EPYC), summing to 24 s.", "Together these used 3.6 vCPU-hours."]}}